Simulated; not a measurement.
{"material": "KSbO₃/AgSbO₃ on SrTiO₃(001)", "family": "junctions of perovskite oxides", "design": {"substrate": "SrTiO3", "face": "001", "first": "KSbO3", "second": "AgSbO3"}, "method": "PAW at 520 eV. Each layer is relaxed in r²SCAN as a strained bulk crystal. Its band edges are those of a dielectric-dependent hybrid, which is PBE0 with its share of exact exchange set once to the inverse of the layer's electronic permittivity in r²SCAN. r²SCAN adds the shifts from a finer k-mesh and from spin–orbit coupling. The potentials at the atoms of an r²SCAN superlattice line up the two layers, whose middles are held while the interfaces relax, and the barriers are the mean of its two interfaces'.", "check_against_measurements": {"summary": "The barrier for holes was compared with five measured junctions (Schafranek et al., 2011; Treske et al., 2015; Baniecki et al., 2017; Kim et al., 2019; Hoffmann et al., 2026), which are too few for a verdict. Two of the five are photoemission values that their authors think 0.3 and 0.4 eV too small, and two more junctions were left out since laboratories disagree. Its mean error was 0.58 eV in a value, more than the measured values' mean size of 0.34 eV, and 0.43 eV in a change between two junctions, which beats predicting no change (0.73 eV) only through one of the five. Two barriers calculated as 1.1 eV were measured as 0.16 and 0.30 eV, and one calculated as −0.54 eV as 0.15 eV. HSE06, which hadn't been chosen beforehand, did better on the same five, with 0.37 eV in a value and 0.16 eV in a change. The barrier for electrons did worse than predicting no change, with a mean error of 1.2 eV on six junctions, whose values were derived from valence offsets and gaps, or from tunnelling fits that their authors call underestimates (Kim et al., 2017 and 2019; Cho et al., 2021). Alloys and the gaps are unchecked.", "properties": {"barrier for holes": {"bar": "missed, with too few cases, an error in a change of 0.43 eV, against a bar of 0.35 and 0.73 for predicting no change, and an error in a value of 0.58 eV, against a bar of 0.17", "least_change_taken_as_resolved": "0.75 eV"}}, "failed": {"barrier for electrons": "an error in a change of 0.83 eV, against a bar of 0.13 and 0.27 for predicting no change"}}, "no_result": "The superlattice has next to no gap in r²SCAN, so electrons cross between its layers, and its potential doesn't give the offsets.", "run_times": ["r²SCAN relaxation of a strained layer in the DFT code, 4 runs (20 atoms): 24 to 76 s each on 16 vCPUs (AMD EPYC, Intel Xeon).", "r²SCAN bands and permittivity of a strained layer in the DFT code, 2 runs (20 atoms): 67 to 142 s each on 16 vCPUs (AMD EPYC).", "r²SCAN relaxation of the superlattice (120 atoms): 141 s on 16 vCPUs (AMD EPYC)."]}